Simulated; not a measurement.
{"formula": "Sr2AuSb2", "space_group": "C2/m", "property": "orbital make-up of the electronic states", "method": {"name": "r²SCAN+rVV10, with Löwdin's projections of the states", "program": "our DFT code", "known_error": "In our tests on 61 crystals, our DFT code and VASP agreed within 0.05 eV on a centre and 1 point on a share nine times in ten, but another choice of orbitals often changes a share by 10 to 60% of itself, and typically moves a centre by 0.1 eV, or by 0.3 for an early metal's d and 0.7 for a metal's p."}, "notes": ["Our DFT code projects the states on free atoms' orbitals, made orthogonal by Löwdin's method, and our own script averages over energy, so counts and shares are approximate.", "A shell's centre is the mean energy of the middle 80% of its filled states, over all its element's atoms, and its marks are the means around their 10% and 90% points. Its count includes its share of the bonds, so a formally empty shell has one too.", "Energies are from the Fermi level, and states are counted down to −12 eV, or −17 for Sb 5s and Sb 5p. A shell may have gaps between its marks, so its centre is a mean and needn't be a level. Weight in a distant band can pull a mark far out, and the centre too.", "Densities of states are of both spins, and are converged to about 5%, except beside narrow peaks and in dips. Those at the Fermi level are averaged over about 0.1 eV, so beside a steep edge they take in its tail.", "The rest of the states lies in shells that aren't named, such as most elements' outer s, or in no orbital, as between the atoms. Most metals' empty p shells aren't projected on, so their neighbours' counts and shares take in part of that weight.", "The empty d shell of Sr is projected on for the shares, and not for the counts.", "The d shell of Sr is wide enough to take in part of the neighbours' states, so its weight at the Fermi level can be too high.", "These states are calculated without spin–orbit coupling, which would split Au 5d and Sb 5p."], "structure": {"cell": {"a": 12.096, "b": 4.643, "c": 11.86, "beta": 112.86}, "sites": [["Sr", "4i", 0.0754, 0, 0.3978], ["Sr", "4i", 0.3096, 0, 0.8471], ["Au", "4i", 0.4238, 0, 0.1874], ["Sb", "4i", 0.0651, 0, 0.9227], ["Sb", "4i", 0.3349, 0, 0.366]], "relaxed_in": "r²SCAN+rVV10", "starting_structure": "a calculated one from the Alexandria database"}, "values": {"filled_shells": {"Au 5d": {"electrons_per_atom": 9.8, "centre_eV": -5.39, "lower_mark_eV": -6.2, "upper_mark_eV": -4.2}, "Sb 5s": {"electrons_per_atom": 1.8, "centre_eV": -9.65, "lower_mark_eV": -11.5, "upper_mark_eV": -5.7}, "Sb 5p": {"electrons_per_atom": 4.4, "centre_eV": -2.7, "lower_mark_eV": -5.8, "upper_mark_eV": -1.0}}, "states_at_the_fermi_level_per_eV_per_atom": 0.067, "mean_states_per_eV_per_atom_in_ranges_from_the_fermi_level": {"−1.5 to 0 eV": 0.31, "−0.3 to 0 eV": 0.042, "0 to 0.3 eV": 0.34, "0 to 1.5 eV": 0.47}, "shares_at_the_fermi_level_percent": {"Sr 4d": 34, "Sb 5p": 33, "Sb 5s": 7, "Au 5d": 4, "the rest": 21}, "states_at_the_fermi_level_per_eV_per_atom_of_its_element": {"Sr 4d": 0.058, "Au 5d": 0.014, "Sb 5s": 0.012, "Sb 5p": 0.056}}, "ground_state": {"method": "r²SCAN+rVV10", "program": "our DFT code", "energy_above_hull_meV_per_atom": 79, "magnetic_order": "none"}, "notes_on_the_results": {"notes": ["Within 1.5 eV of the Fermi level the density of states, per eV and atom and averaged over about 0.1 eV, is highest (0.80) at −1.00 eV. It stays above half of that from −1.23 to −0.78 eV. Within 1.5 eV of the Fermi level it is lowest (0.040) at −0.15 eV."]}, "run_times": {"this_property": ["Our DFT code, r²SCAN+rVV10 single point with density of states, 2 runs (10 atoms, 9×9×9 k-mesh, 16×16×16 k-mesh for the density of states): 1.8 to 2.6 min each on 16 vCPUs (AMD EPYC).", "Of these, the runs added for the analysis of the shells (methods run: r²SCAN+rVV10) used 28 vCPU-minutes.", "Of these, the runs added for the analysis of the Fermi level (methods run: r²SCAN+rVV10) used 42 vCPU-minutes.", "A calculation may also rest on runs that weren't added for it."]}}